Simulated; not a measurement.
{"material": "amorphous SiO₂/largely crystalline HfO₂ with an oxide layer of 75% Ce and 25% Dy", "family": "dipole layers between amorphous silica and largely crystalline hafnia", "design": {"dopant": "Ce", "codopant": "Dy", "share": 25}, "added_cations_1e14_per_cm2": {"Ce": 5.44, "Dy": 1.81}, "method": "Learned potentials made this structure. NEP89 quenched the two films, and PET-MAD relaxed them, and then, with every mass set to 25 u, melted the middle of the stack at 5000 K, held it at 3200 K for 4.5 ps, cooled it to 1400 K in 9 ps and then to 100 K, and relaxed it. r²SCAN in our DFT code at 500 eV (PAW, Γ point, dipole correction) then relaxed it for up to 12 steps, towards 0.12 eV/Å. Atoms tagged 0 stayed where the potentials put them, and those tagged 2 moved as one body. The undoped stacks' and crystalline oxides' values were calculated beforehand in our DFT code, with the same PAW files. A threshold shift is the vacuum step of a blank, which is the same stack with a layer of HfO₂, less this stack's. The learned potential is poor for open 4f shells, so it melted Y in place of Dy, and only the DFT relaxation tells the two apart. There Dy is trivalent, with its 4f electrons held in the core, so their levels are left out of the gap.", "check_against_measurements": "This method missed its check: for six elements, differences between mean shifts were 0.32 V off, where 0.25 was allowed and predicting no change gives 0.44. That supports a large change's direction, and not its size. The other quantities are unchecked. No measured shift was compared for Ce. Measured with Dy alone, in other stacks: about −0.25 V from a 1 nm cap, of which an unknown share reached the interface (Van Elshocht et al., Journal of Vacuum Science and Technology B 27, 209, 2009).", "limits": "There is no silicon channel, gate metal or fixed charge, and the layer was put at the interface by hand. The potentials have no explicit long-range electrostatics. PET-MAD's energies favour large dipoles more than r²SCAN's do, so it probably exaggerates differences between layers. The slab's free faces can set its gap. The melt's height is fixed by an assumed volume for each oxide, which the added thickness mostly repeats.", "note": "This is one small glass. Its step scatters from glass to glass by 0.6 to 1.2 V, depending on the layer, so only the mean of many is a prediction. A state's shares are as our DFT code divides it among the atoms, and another division would give other shares.", "caution": "Some of these results are doubtful; see the notes after them.", "zero_of_the_shifts": "The blank only adds HfO₂ to HfO₂, which should shift nothing, yet its vacuum step lies 0.26 ± 0.05 V from that of the stack with no layer, for an unknown cause. So the zero of these shifts is unsure by about that much, and those from the blank were mostly more negative than the measured ones.", "threshold_shift_of_all_cells_V": {"mean": -0.391, "standard_error": 0.057, "cells": 126, "mean_from_the_stack_with_no_layer": -0.13}, "r2SCAN": {"vacuum_step_hafnia_less_silica_eV": -1.691, "slab_gap_eV": 1.328, "highest_filled_state_shares": {"Si": 0.0, "O": 0.95, "Hf": 0.05, "Ce": 0.0, "Dy": 0.0}, "lowest_empty_state_shares": {"Si": 0.0, "O": 0.04, "Hf": 0.0, "Ce": 0.96, "Dy": 0.0}, "threshold_shift_V": 0.147, "largest_force_left_eV_per_angstrom": 0.087, "dopants": {"Ce": {"effective_coordination_number": 4.97, "oxygen_bond_angstrom": 2.216, "share_of_its_oxygens_on_Si": 0.2, "share_of_its_oxygens_on_Hf": 0.64}, "Dy": {"effective_coordination_number": 4.64, "oxygen_bond_angstrom": 2.224, "share_of_its_oxygens_on_Si": 0.5, "share_of_its_oxygens_on_Hf": 0.2}}, "Si_O_Si_bridges": 43, "oxygens_on_one_Si": 11, "O_O_bonds": 0}, "structure_from_the_learned_potentials": {"cell_angstrom": [10.5, 10.5, 29.0], "elements": "Si O Si Si Si O O O O Si O O Si O O O O O Si O O Si O O Si Si O Si O Si O O O O Si O O Si O Si O O O Si Si O Si Si Si O Si O O O Si O O O O O O O O Si O O O O O Si O O Hf O Hf O O O O O O Hf O O O Hf Hf O Hf O O Hf Hf Hf O O Hf O Hf O O Hf Hf Hf O Hf O O O Hf O O Hf Hf Hf O O O O O O Hf O O Hf O O O O O O O O O O Hf O O Hf Hf O O O O Ce O Ce O O O O O Dy O Ce O O O Dy Ce O O O O Ce O Ce", "tags": "00001001110001000001110011011001110110111000011011000011100110111100100022121212221221212222211121112112212222112212212112211122222111111211111111111111111111111111111", "positions_angstrom": [[8.664, 9.329, 6.032], [10.185, 8.838, 5.971], [7.684, 6.596, 5.885], [7.259, 2.282, 8.311], [7.71, 8.516, 11.385], [2.057, 10.131, 5.953], [5.978, 1.662, 7.517], [2.484, 6.058, 11.266], [3.685, 8.066, 11.872], [2.789, 2.372, 8.897], [9.453, 3.037, 5.038], [3.985, 9.291, 7.428], [4.941, 5.082, 6.058], [10.087, 10.101, 9.661], [10.035, 4.465, 7.287], [1.264, 8.725, 8.017], [8.048, 9.364, 7.552], [1.68, 3.224, 8.084], [7.469, 8.053, 8.352], [6.172, 8.285, 11.89], [3.484, 7.44, 9.33], [6.349, 1.848, 17.199], [6.226, 5.941, 5.542], [8.746, 0.332, 5.422], [5.263, 4.416, 9.058], [2.507, 7.714, 10.644], [8.416, 2.32, 7.196], [8.952, 0.553, 10.383], [4.117, 3.241, 9.159], [5.539, 1.998, 5.971], [4.389, 0.881, 5.701], [0.111, 5.901, 12.344], [0.822, 7.587, 10.27], [7.847, 1.257, 9.433], [3.386, 0.126, 6.742], [2.181, 1.938, 10.352], [0.541, 4.867, 9.778], [2.026, 5.938, 5.906], [8.117, 10.085, 11.436], [4.83, 9.242, 11.581], [6.742, 3.683, 8.906], [6.88, 1.986, 5.049], [7.811, 8.13, 5.284], [4.512, 8.522, 8.729], [0.859, 4.606, 8.201], [9.646, 1.687, 11.275], [2.13, 2.306, 11.913], [1.22, 8.806, 6.395], [1.094, 5.204, 11.253], [5.3, 5.263, 10.407], [9.922, 4.499, 5.658], [8.8, 5.603, 5.263], [1.813, 5.718, 7.507], [5.887, 7.891, 8.211], [10.012, 7.245, 13.052], [1.293, 3.754, 12.089], [4.754, 10.462, 12.599], [4.932, 5.23, 7.662], [3.539, 5.602, 5.44], [2.195, 9.436, 10.401], [0.671, 6.852, 18.222], [0.9, 5.006, 5.142], [4.917, 9.539, 9.984], [0.852, 9.085, 9.541], [7.936, 8.0, 9.877], [8.62, 7.623, 12.343], [4.967, 3.49, 5.747], [1.839, 7.519, 5.653], [3.666, 1.81, 19.221], [8.409, 1.913, 5.625], [7.998, 6.759, 7.5], [3.024, 1.074, 7.986], [6.236, 5.203, 22.436], [7.348, 3.454, 22.145], [4.677, 0.059, 19.817], [10.069, 10.451, 21.948], [0.725, 1.767, 20.297], [7.678, 1.704, 23.959], [8.898, 5.264, 19.796], [4.869, 1.701, 23.911], [10.068, 3.446, 21.944], [3.572, 10.451, 23.535], [0.507, 8.516, 13.129], [2.099, 10.45, 22.143], [7.349, 10.456, 22.146], [1.041, 10.029, 14.293], [0.984, 1.7, 22.425], [6.164, 5.092, 20.1], [0.986, 8.701, 22.427], [2.427, 8.702, 23.957], [2.427, 1.703, 23.951], [8.824, 3.451, 23.533], [0.986, 5.2, 22.426], [10.276, 3.535, 19.699], [3.862, 4.111, 17.87], [7.532, 2.01, 16.066], [6.237, 8.705, 22.434], [5.914, 8.709, 20.19], [10.022, 6.983, 19.888], [8.644, 7.986, 18.858], [4.82, 10.454, 21.952], [4.901, 6.738, 19.783], [2.235, 5.394, 18.503], [8.823, 10.453, 23.534], [7.68, 5.202, 23.962], [2.824, 2.365, 17.371], [10.121, 1.702, 23.904], [4.87, 5.202, 23.91], [2.098, 6.951, 22.144], [6.233, 1.704, 22.435], [9.877, 0.505, 14.938], [1.96, 0.541, 17.607], [3.572, 6.95, 23.536], [3.57, 3.451, 23.535], [1.012, 10.493, 19.43], [10.066, 6.95, 21.944], [4.87, 8.7, 23.907], [8.872, 3.163, 18.4], [2.427, 5.201, 23.956], [3.604, 5.164, 20.103], [5.849, 1.679, 20.42], [8.826, 6.951, 23.535], [7.68, 8.707, 23.961], [3.552, 5.337, 14.033], [4.801, 3.416, 19.773], [3.487, 7.072, 18.39], [4.819, 6.951, 21.951], [10.122, 5.199, 23.901], [4.819, 3.451, 21.952], [2.099, 3.453, 22.139], [10.122, 8.696, 23.903], [4.973, 9.608, 17.973], [6.185, 6.874, 18.145], [0.592, 8.701, 20.328], [2.925, 10.27, 14.941], [6.885, 8.753, 18.199], [0.893, 5.254, 20.245], [7.348, 6.954, 22.151], [8.786, 0.469, 16.721], [7.572, 4.731, 18.334], [9.943, 0.038, 18.198], [2.916, 9.702, 19.598], [2.214, 5.572, 16.404], [8.735, 5.709, 16.925], [9.381, 2.23, 13.329], [6.443, 4.717, 16.422], [9.818, 7.53, 16.633], [8.065, 9.102, 16.493], [0.928, 8.814, 15.927], [1.28, 3.516, 18.242], [3.579, 2.637, 12.566], [4.86, 1.677, 16.532], [4.758, 6.027, 12.317], [9.628, 6.69, 14.535], [7.862, 4.915, 14.83], [4.238, 7.878, 15.796], [1.45, 1.214, 12.952], [7.65, 3.308, 13.364], [1.618, 4.512, 14.647], [4.083, 1.35, 14.169], [6.176, 5.959, 14.076], [2.56, 2.662, 15.381], [9.998, 3.754, 14.594], [6.261, 3.06, 18.308], [3.071, 9.0, 17.088], [7.026, 0.514, 17.959], [4.559, 5.831, 15.925]]}, "structure_after_r2SCAN": {"cell_angstrom": [10.5, 10.5, 29.0], "elements": "Si O Si Si Si O O O O Si O O Si O O O O O Si O O Si O O Si Si O Si O Si O O O O Si O O Si O Si O O O Si Si O Si Si Si O Si O O O Si O O O O O O O O Si O O O O O Si O O Hf O Hf O O O O O O Hf O O O Hf Hf O Hf O O Hf Hf Hf O O Hf O Hf O O Hf Hf Hf O Hf O O O Hf O O Hf Hf Hf O O O O O O Hf O O Hf O O O O O O O O O O Hf O O Hf Hf O O O O Ce O Ce O O O O O Dy O Ce O O O Dy Ce O O O O Ce O Ce", "tags": "00001001110001000001110011011001110110111000011011000011100110111100100022121212221221212222211121112112212222112212212112211122222111111211111111111111111111111111111", "positions_angstrom": [[8.664, 9.329, 6.032], [10.185, 8.838, 5.971], [7.684, 6.596, 5.885], [7.259, 2.282, 8.311], [7.751, 8.537, 11.363], [2.057, 10.131, 5.953], [5.978, 1.662, 7.517], [2.502, 6.15, 11.284], [3.697, 8.174, 11.875], [2.796, 2.377, 8.878], [9.453, 3.037, 5.038], [3.985, 9.291, 7.428], [4.941, 5.082, 6.058], [10.095, 10.151, 9.624], [10.035, 4.465, 7.287], [1.264, 8.725, 8.017], [8.048, 9.364, 7.552], [1.68, 3.224, 8.084], [7.469, 8.053, 8.352], [6.208, 8.292, 11.84], [3.487, 7.46, 9.356], [6.469, 1.775, 16.972], [6.226, 5.941, 5.542], [8.746, 0.332, 5.422], [5.268, 4.41, 9.045], [2.505, 7.796, 10.651], [8.416, 2.32, 7.196], [8.961, 0.585, 10.353], [4.12, 3.241, 9.166], [5.539, 1.998, 5.971], [4.389, 0.881, 5.701], [0.122, 5.926, 12.27], [0.817, 7.656, 10.29], [7.816, 1.238, 9.426], [3.386, 0.126, 6.742], [2.145, 1.925, 10.302], [0.558, 4.909, 9.764], [2.026, 5.938, 5.906], [8.17, 10.103, 11.437], [4.893, 9.284, 11.542], [6.751, 3.686, 8.899], [6.88, 1.986, 5.049], [7.811, 8.13, 5.284], [4.512, 8.522, 8.729], [0.859, 4.606, 8.201], [9.62, 1.749, 11.236], [2.119, 2.316, 11.846], [1.22, 8.806, 6.395], [1.145, 5.247, 11.214], [5.311, 5.272, 10.383], [9.922, 4.499, 5.658], [8.8, 5.603, 5.263], [1.813, 5.718, 7.507], [5.887, 7.891, 8.211], [10.117, 7.323, 12.93], [1.409, 3.82, 12.03], [4.945, 10.53, 12.527], [4.932, 5.23, 7.662], [3.539, 5.602, 5.44], [2.202, 9.498, 10.369], [0.84, 6.836, 18.01], [0.9, 5.006, 5.142], [4.939, 9.566, 9.951], [0.853, 9.132, 9.523], [7.98, 8.015, 9.864], [8.655, 7.646, 12.334], [4.967, 3.49, 5.747], [1.839, 7.519, 5.653], [3.794, 1.764, 19.03], [8.409, 1.913, 5.625], [7.998, 6.759, 7.5], [3.024, 1.074, 7.986], [6.388, 5.14, 22.181], [7.499, 3.39, 21.891], [4.834, 0.008, 19.58], [10.221, 10.387, 21.693], [0.867, 1.71, 20.037], [7.83, 1.64, 23.705], [9.068, 5.149, 19.497], [5.021, 1.637, 23.657], [10.22, 3.382, 21.689], [3.723, 10.387, 23.28], [0.598, 8.599, 12.954], [2.251, 10.386, 21.888], [7.501, 10.392, 21.891], [1.173, 10.08, 14.154], [1.136, 1.637, 22.17], [6.332, 5.039, 19.809], [1.138, 8.637, 22.173], [2.579, 8.638, 23.702], [2.578, 1.64, 23.696], [8.976, 3.387, 23.278], [1.138, 5.136, 22.171], [10.416, 3.455, 19.436], [4.0, 4.052, 17.657], [7.58, 1.859, 15.77], [6.388, 8.641, 22.179], [6.081, 8.644, 19.95], [10.168, 6.899, 19.66], [8.779, 7.895, 18.657], [4.972, 10.39, 21.697], [5.072, 6.68, 19.531], [2.389, 5.369, 18.296], [8.975, 10.389, 23.28], [7.832, 5.138, 23.707], [2.918, 2.307, 17.213], [10.273, 1.638, 23.649], [5.022, 5.138, 23.656], [2.25, 6.887, 21.889], [6.385, 1.64, 22.18], [10.033, 0.509, 14.889], [2.072, 0.495, 17.406], [3.724, 6.886, 23.281], [3.721, 3.387, 23.28], [1.168, 10.403, 19.255], [10.218, 6.886, 21.689], [5.022, 8.637, 23.652], [9.047, 3.036, 18.069], [2.579, 5.137, 23.702], [3.761, 5.125, 19.881], [6.01, 1.632, 20.158], [8.978, 6.887, 23.281], [7.832, 8.643, 23.706], [3.668, 5.203, 13.88], [4.961, 3.366, 19.531], [3.672, 7.006, 18.124], [4.97, 6.887, 21.696], [10.274, 5.135, 23.646], [4.97, 3.387, 21.697], [2.251, 3.389, 21.884], [10.274, 8.632, 23.649], [5.146, 9.57, 17.741], [6.329, 6.844, 17.861], [0.769, 8.595, 20.092], [3.066, 10.333, 14.737], [7.034, 8.701, 17.986], [1.039, 5.179, 19.997], [7.5, 6.891, 21.896], [8.937, 0.485, 16.63], [7.744, 4.654, 18.029], [10.117, -0.175, 18.016], [3.084, 9.629, 19.324], [2.35, 5.538, 16.203], [8.888, 5.727, 16.685], [9.274, 2.151, 13.307], [6.625, 4.678, 16.15], [9.979, 7.592, 16.491], [8.229, 9.116, 16.313], [1.149, 8.784, 15.73], [1.409, 3.489, 17.992], [3.605, 2.564, 12.45], [4.96, 1.591, 16.362], [4.772, 6.117, 12.228], [9.8, 6.794, 14.432], [8.006, 5.085, 14.549], [4.353, 7.844, 15.529], [1.358, 1.274, 12.86], [7.657, 3.38, 13.246], [1.712, 4.449, 14.496], [4.295, 1.427, 14.07], [6.226, 6.055, 13.934], [2.698, 2.647, 15.225], [10.028, 3.754, 14.391], [6.407, 3.017, 18.033], [3.232, 8.972, 16.844], [7.168, 0.502, 17.81], [4.69, 5.778, 15.752]]}, "notes_on_the_results": {"known_limit": "Where our DFT code holds a lanthanide's 4f shell in the core, it uses pslibrary's PAW files with an added f projector. That projector was set by agreement with VASP, so a repeat in VASP isn't wholly independent. "}, "run_times": ["melt and quench of 2 cells with the learned potential PET-MAD, 64 runs (167 atoms): 2,269 to 6,037 s each on 4 vCPUs (AMD EPYC, Intel Xeon).", "r²SCAN relaxation in our DFT code, 127 runs (167 atoms): 453 to 4,989 s each on 16 vCPUs (AMD EPYC, Intel Xeon).", "HSE06 single point in our DFT code, 4 runs (167 atoms): 740 to 1,771 s each on 16 vCPUs (Intel Xeon).", "r²SCAN relaxation in our DFT code, with no result as it passed its time limit: 21,604 s on 16 vCPUs (Intel Xeon)."]}